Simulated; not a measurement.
{"film": "amorphous In–Ga–Zn oxide (In:Ga:Zn = 5:1:6)", "defect": "one H in an oxygen vacancy", "method": "Plane-wave PAW DFT in VASP 6.6.1, with the potentials In_d, Ga_d_GW, Zn, O and H, at 450 eV, in a periodic amorphous cell of about 72 metal atoms, made self-consistent at the one k-point (¼, ¼, ¼). Each run begins with a rough one in PBEsol, which in a charged cell gives a BRMIX warning, as it starts from neutral atoms. Every run is a single point at a structure that r²SCAN relaxed in our DFT code, in a cell that a learned potential had quenched. A defect's structure is a minimum from a search about one site. It needn't be the lowest there, nor its charge the stable one. The cell has one defect for about 100 O, and a uniform background cancels any charge. Its O are matched to the perfect film's by the least movement, which also names any vacant site, and a distance from the defect is from the nearest of that site and its H. r²SCAN and LAK are meta-GGAs, and HSE06 is a screened hybrid. A quadrupole coupling, as NMR sees it, is C_Q = eQV_zz/h, where V_zz is the largest principal value in size of the electric field gradient at the nucleus, with the atoms at rest and no spin. η is that tensor's asymmetry, from 0 to 1, and near 1 the sign of C_Q means little. Q is 2.85783 for ²H, −25.58 for ¹⁷O, 772 for ¹¹⁵In, 107 for ⁷¹Ga and 122 for ⁶⁷Zn, in mb (Pyykkö, Mol. Phys. 116, 1328, 2018), the last good to 8%. The cores are frozen, so their polarisation is left out. The atoms described are any H, any hydroxyl's O, the nearest metal to any H on metal and, where electrons are trapped, the nearby metal or pair of metals whose spheres gain most s electrons in r²SCAN. Beside an H, those must also match the metals that hold the electrons in our DFT code. If that leaves no O or no metal, the most changed one is added, which is that within 4 Å whose 1s level the defect moves most, up or down. In, Ga and Zn count as bonded to O within 2.65, 2.35 and 2.5 Å, and to H within 2.45, 2.2 and 2.25, and H to O within 1.3.", "film's_making": "The film is modelled by 7 cubic, periodic and stoichiometric cells of 162 atoms, with no surface and no hydrogen of their own. A learned potential cooled each from a melt, at 10 K/ps from 1,900 to 700 K, at no pressure. 1 more of this film's cells was dropped for beginning to crystallise. r²SCAN relaxed the cells to zero pressure, though a cube keeps a shear stress of about 1 GPa, and aged them: it put a vacancy (neutral, and +2) or a proton at each O, or a hydride beside each metal atom, relaxed, undid that and relaxed again, and kept any form that was over 0.04 eV lower with no O–O or metal–metal bond. A wider search can still find lower ones. A sputtered or ALD film isn't made so, and its structure may differ.", "known_errors": "Against PySCF's r²SCAN with all electrons in 11 small molecules, the gradients at In, Ga and Zn were on average 10 to 12% too small with the usual potentials, and 2 to 4% with semicore ones, which free the next s and p shells. With either they were about 4% too small at O, and 3% too large at H. In four cells of amorphous InGaZnO₄, semicore potentials raised In's by 10%, Ga's by 9% and Zn's by 4%. No value here is corrected for that. In five defects' cells with the usual potentials, a cutoff of 600 eV or four k-points moved an element's in r²SCAN by under 1% on average. No larger cell was tried, and no second code has repeated a film.", "lab_check": "Against seven measured couplings of Zn, Ga and O in crystalline oxides and hydroxides, r²SCAN's median miss was 20%, which misses our bar of 15%, LAK's 20% and HSE06's 18%. r²SCAN's were 20 to 26% too small at three Ga, 43% at the one Zn, and up to 17% too large at three O. With semicore potentials, which we tried afterwards, its median miss was 18%. We found none at In or H, or in a film.", "series": "Quadrupole couplings: single H atoms in oxygen vacancies in amorphous In–Ga–Zn oxide (In:Ga:Zn = 5:1:6)", "cell": {"name": "cell 4, site 115", "atoms_with_no_defect": "In30 Ga6 Zn36 O90", "side_Å": 12.75, "film's_density_g/cm³": 6.14}, "charge": "−1", "hydrogen_is": "H on metal", "metals_about_the_vacant_site_in_the_perfect_film": "InGaZn2", "atoms_within_4_Å_of_the_defect_or_described_below,_by_their_numbers_in_this_cell,_xyz_in_Å": "the vacant site: 0.00 -0.29 0.37; H 161: 0.00 0.00 0.00; In 0: -0.61 -0.72 -1.59; Zn 65: -1.18 1.23 0.79; Ga 32: 2.11 -0.56 -0.74; Zn 67: -0.73 -1.12 2.40; O 141: -2.25 -0.30 1.60; O 123: 2.26 -1.58 0.82; O 79: 0.35 2.24 1.42; O 98: 2.34 1.23 -0.68; O 72: -0.63 -2.78 -0.72; Zn 55: 0.94 -3.05 0.40; O 111: -0.32 1.16 -2.74; O 148: -2.00 2.23 -0.76; O 91: -0.41 -2.93 1.97; O 151: -2.64 -0.66 -1.51; O 157: 0.61 -0.31 3.46; Zn 53: 1.61 1.62 -2.58; Zn 66: -3.46 -1.18 0.18; O 135: 0.37 -1.90 -3.06; In 12: 1.27 1.64 3.15; O 101: 3.03 0.88 2.21; In 19: 1.34 3.51 0.16; Zn 47: -0.76 3.11 -2.00; O 84: -2.23 2.43 2.25", "about_this_form": ["A wider search in r²SCAN has since found a lower form at this site and charge.", "In r²SCAN this form's highest filled level lies over the conduction edge or within 0.3 eV of it, so in a larger cell the band may take its electrons.", "Its H is bonded as at charge +1, and metals nearby trap the two further electrons. Except in Ga-rich films with no In, such forms nearly always lie over their site's form at +1 in HSE06, even with the Fermi level at the conduction edge."], "nuclei": [{"nucleus": "²H of atom 161", "is": "an H on metal", "neighbours_(and_how_many_O_each_metal_has)": "In at 1.85 Å (4 O), Zn at 1.87 Å (4 O); nearest O at 2.67 and 2.73 Å", "C_Q_MHz": {"r²SCAN": 0.036, "LAK": 0.038, "HSE06": 0.037}, "η": {"r²SCAN": 0.71, "LAK": 0.7, "HSE06": 0.76}}, {"nucleus": "¹⁷O of atom 141", "is": "the most changed O within 4 Å", "neighbours_(and_how_many_O_each_metal_has)": "Zn at 1.91 Å (3 O), Zn at 1.97 Å (4 O), Zn at 2.03 Å (4 O), Zn at 2.07 Å (4 O)", "from_the_defect_Å": 2.57, "in_the_perfect_film": "Zn at 1.91 Å (4 O), Zn at 1.93 Å (4 O), Zn at 1.99 Å (4 O), Zn at 2.11 Å (5 O)", "moved_from_there_Å": 0.16, "in_the_perfect_film_in_r²SCAN": {"C_Q_MHz": -1.99, "η": 0.52}, "C_Q_MHz": {"r²SCAN": 1.55, "LAK": 1.48, "HSE06": 1.63}, "η": {"r²SCAN": 0.99, "LAK": 0.96, "HSE06": 0.98}}, {"nucleus": "¹¹⁵In of atom 0", "is": "the nearest metal to an H on metal", "neighbours": "O at 2.03, 2.13, 2.22 and 2.24 Å; H at 1.85 Å; nearest metal Ga at 2.85 Å", "from_the_defect_Å": 1.85, "in_the_perfect_film": "O at 2.04, 2.09, 2.09, 2.18 and 2.20 Å; nearest metal Zn at 3.16 Å", "moved_from_there_Å": 0.11, "in_the_perfect_film_in_r²SCAN": {"C_Q_MHz": -141, "η": 0.82}, "C_Q_MHz": {"r²SCAN": 126, "LAK": 126, "HSE06": 130}, "η": {"r²SCAN": 0.53, "LAK": 0.51, "HSE06": 0.53}}, {"nucleus": "⁷¹Ga of atom 32", "is": "a metal with a share of the trapped electrons", "neighbours": "O at 1.81 and 1.87 Å; nearest metal In at 2.80 Å", "from_the_defect_Å": 2.3, "in_the_perfect_film": "O at 1.81, 1.85, 1.93, 1.95 and 2.09 Å; nearest metal In at 3.02 Å", "moved_from_there_Å": 1.73, "s_electrons_gained_in_r²SCAN": 0.23, "in_the_perfect_film_in_r²SCAN": {"C_Q_MHz": 10.3, "η": 0.63}, "C_Q_MHz": {"r²SCAN": 49.0, "LAK": 50.4, "HSE06": 51.0}, "η": {"r²SCAN": 0.33, "LAK": 0.34, "HSE06": 0.33}}], "other_atoms_within_4_Å": {"columns": "the atom (and its neighbours), its distance from the defect in Å, C_Q in MHz in the perfect film in r²SCAN, the same here in r²SCAN, LAK and HSE06, and η here in r²SCAN", "rows": ["Zn 65 (4 O and 1 H, was 5 O) 1.87 -12.4 -13.0 -13.1 -13.5 0.52", "Zn 67 (3 O, was 4 O) 2.31 28.8 53.9 54.8 54.5 0.04", "O 123 (In2GaZn) 2.64 0.87 3.19 3.04 3.24 0.85", "O 79 (In2Zn, was In2GaZn) 2.67 -2.61 5.37 5.02 5.60 0.12", "O 98 (In2GaZn, was InGaZn) 2.73 5.26 3.85 3.58 4.02 0.37", "O 72 (In2Zn2) 2.78 2.42 1.68 1.49 1.84 0.86", "Zn 55 (4 O) 2.91 25.8 21.2 21.6 21.4 0.91", "O 111 (InZn3) 2.99 3.95 3.95 3.70 4.09 0.46", "O 148 (InZn3) 3.09 2.90 3.00 2.90 3.08 0.38", "O 91 (InZn3) 3.11 1.90 2.31 2.10 2.44 0.29", "O 151 (In2Zn) 3.11 4.40 4.09 3.82 4.31 0.30", "O 157 (In2Zn) 3.16 4.95 4.08 3.78 4.28 0.31", "Zn 53 (4 O) 3.44 21.2 -25.1 25.4 -26.1 1.00", "Zn 66 (4 O) 3.58 10.3 10.2 10.3 10.3 0.93", "O 135 (In2Zn2, was In2Zn) 3.62 5.18 -3.14 -2.98 -3.40 0.52", "In 12 (5 O) 3.62 229 87 85 91 0.43", "O 101 (In4, was In3Ga) 3.74 -2.19 -2.09 -2.06 -2.12 0.78", "In 19 (6 O, was 5 O) 3.76 116 -172 -171 -181 0.93", "Zn 47 (5 O) 3.77 24.3 -23.0 -23.4 -23.8 0.98", "O 84 (GaZn3) 3.99 4.07 4.58 4.38 4.70 0.28"]}, "run_times": ["r²SCAN ground state, with core levels and field gradients, in VASP, 2 runs (162 atoms): 558 to 940 s each on 16 vCPUs (AMD EPYC).", "LAK ground state, with core levels and field gradients, in VASP (162 atoms): 821 s on 16 vCPUs (AMD EPYC).", "HSE06 ground state, with core levels and field gradients, in VASP (162 atoms): 3,453 s on 16 vCPUs (Intel Xeon)."]}